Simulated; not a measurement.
{"formula": "Cu3TeS", "space_group": "P2_1/m", "property": "plasma frequency and Fermi velocity", "method": {"name": "r²SCAN+rVV10", "program": "The DFT code and BoltzTraP2 26.3.1", "known_error": "In our tests on 28 metals, its plasma frequencies missed the measured ones by 13% in the median and were mostly too high, most of all in the magnets Fe and FeSn, at 1.7 and 2.6 times the measured."}, "notes": ["BoltzTraP2 interpolated the bands from 300 irreducible k-points. The sums over the Fermi surface are at 300 K, without spin–orbit coupling. The plasma frequency is Drude's, unscreened. All electrons are taken to have one mean free path λ, which isn't calculated. Correlations that make electrons heavier are left out."], "caution": "The crystal's structure or ground state is in some doubt; see the notes after the results.", "structure": {"cell": {"a": 5.409, "b": 4.105, "c": 8.151, "beta": 90.73}, "sites": [["Cu", "2e", 0.0055, 0.25, 0.3075], ["Cu", "2e", 0.4966, 0.25, 0.3069], ["Cu", "2e", 0.5769, 0.25, 0.8832], ["Te", "2e", 0.2446, 0.25, 0.604], ["S", "2e", 0.2419, 0.25, 0.0852]], "relaxed_in": "r²SCAN+rVV10", "starting_structure": "a calculated one from the Alexandria database"}, "values": {"plasma_frequency_eV": 2.77, "rms_fermi_velocity_1e5_m_per_s": 3.09, "resistivity_times_mean_free_path_1e-16_ohm_m2": 21.5, "lowest_plasma_frequency_eV": 1.84, "highest_plasma_frequency_eV": 3.91, "resistivity_times_mean_free_path_along_best_axis_1e-16_ohm_m2": 11.6, "resistivity_times_mean_free_path_along_worst_axis_1e-16_ohm_m2": 42.3}, "ground_state": {"method": "r²SCAN+rVV10", "program": "dft", "energy_above_hull_meV_per_atom": 78, "magnetic_order": "none"}, "notes_on_the_results": {"notes": ["The plasma frequency is 3.91 eV along b, 2.07 at 18° from a and 1.84 at 18° from the normal to the ab plane, with a root mean square of 2.77. On their own k-mesh, these sums have 0.55 states per eV and atom at the Fermi level.", "The resistivity times λ is 11.6 × 10⁻¹⁶ Ω m² along b, 33.7 at 21° from a and 42.3 at 12° from [101], with a harmonic mean of 21.5.", "The remaining notes are on the crystal's structure and ground state.", "The crystal's relaxation moved far from the starting structure.", "The crystal's strongest bonds, judged by their lengths, formed layers before its relaxation, and now form a three-dimensional network.", "Started from a learned potential's guess instead, DFT relaxes the crystal into another form, with space group P2_1/m and 18.81 Å³ per atom, which is 19 meV per atom lower, and which the energy above the hull doesn't count."]}, "run_times": {"this_property": ["r²SCAN+rVV10 single point with band energies, 3 runs (10 atoms, 240 k-points): from 12 s (bands at 118 k-points) to 18 s (bands at 320 k-points) on 16 vCPUs (AMD EPYC), summing to 45 s.", "BoltzTraP2, band interpolation and Boltzmann transport, 2 runs (10 atoms, 6 bands): 3 s (118 irreducible k-points) and 3 s (300 irreducible k-points) on 4 vCPUs (AMD EPYC).", "Together these used 12 vCPU-minutes."]}}